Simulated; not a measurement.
{"molecule": "RhF2(OH)", "what": "The cross section and rate for the ionisation of difluoro(hydroxo)rhodium by electrons, with its polarisability, in the gas", "formula": "HF2ORh", "ligands": {"OH": "hydroxo"}, "about": "Each species is calculated as one molecule in vacuum, in its lowest form found. Molecules are chosen to fill series, and some have never been made.", "series": ["The ions of MF2(OH), in the gas", "The ions of RhF2X, in the gas", "The ions of RhFₙ(OH), in the gas", "The ions of RhF₃₋ₙ(OH)ₙ, in the gas"], "method": {"structure": "The lowest form found of the neutral, a triplet, from starts that the learned potential OrbMol-v2 proposed. It was relaxed in ωB97X-D3(BJ), in PySCF.", "cross_section": "The binary-encounter-Bethe (BEB) model of Kim and Rudd (Phys. Rev. A 50, 3954), a formula with no fitted constant, on the binding and kinetic energies of Hartree–Fock orbitals from PySCF 2.15.1. Those are in def2-TZVP. The level with the largest share (96%) of the orbital that ωB97X-D3(BJ)'s ion lacks is moved to ωB97M-V's vertical ionisation energy, as is any that lies above that, and the others keep Hartree–Fock's energies, which are often too deep. The rates depend strongly on those levels, so they're rougher than the peak. It's the total over all the ions that a collision gives, but leaves out excitation followed by autoionisation. Orbitals of like energies are listed together. Atoms beyond Ne have that basis uncontracted, and SBKJC core potentials, after Huo and Kim (Chem. Phys. Lett. 319, 576). Ionisation from those cores is left out.", "on_G₀W₀'s_levels": "The same sum, on ωB97X-D3(BJ)'s orbitals in that basis, with their binding energies from PySCF's G₀W₀ (density-fitted, by analytic continuation), and with no level moved. Each estimates a band of the photoelectron spectrum, without spin–orbit coupling, though beyond about 20 eV a real band often breaks up into satellites. Levels that DFT puts deeper than 40 eV only keep DFT's energies, and are marked so. A level's make-up is Löwdin's, in the free atoms' orbitals. Each spin has levels of its own, which only roughly stand for the ion's multiplets.", "dipole_and_polarisability": "ωB97M-V without its VV10 term, in PySCF, with all electrons in x2c-TZVPPall and diffuse functions. The polarisability is the electronic part alone, from the dipole in small static fields."}, "checks_against_measurements": ["On 1 measured peak cross section of a transition metal's compound, BEB on Hartree–Fock's levels is off by 0.30 Å² (2.0%), but that is too few to judge. BEB on G₀W₀'s levels is off by 9.7%.", "The rates, and the cross sections away from the peak, aren't checked.", "On 23 measured first photoelectron bands of transition metals' compounds (mostly closed shells), G₀W₀ is off by a mean of 0.25 eV (2.6%) and at most 0.7 eV, which passes the limit of 5% that was set beforehand. Their deeper levels aren't checked.", "On 16 measured polarisabilities (of hydrides, halides, three metallocenes and OsO4), ωB97M-V is off by a mean of 0.31 Å³ (3.6%), which passes the limit of 6% that was set beforehand, as do its trends. It had no case like this one, so this counts as unchecked."], "vertical_ionisation_energy_eV": {"ωB97M-V": 11.01, "PBE0-D3(BJ)": 10.77, "r²SCAN-D4": 10.44, "B2GP-PLYP-D3(BJ)": 10.71, "CCSD(T)": 10.9}, "Hartree–Fock_orbitals_[binding_eV,kinetic_eV,electrons]": [[13.0, 66.5, 1], [13.1, 72.6, 1, "moved to the ionisation energy"], [14.2, 82.1, 2], [14.9, 67.9, 1], [15.3, 95.6, 1], [15.5, 80.0, 1], [16.0, 83.8, 1], [16.5, 78.6, 3], [16.8, 81.1, 3], [17.5, 68.7, 2], [17.5, 81.5, 2], [19.4, 79.1, 1], [19.9, 55.5, 1], [19.9, 67.0, 1], [20.2, 73.0, 2], [21.1, 75.2, 1], [36.4, 73.9, 1], [37.6, 76.2, 1], [41.5, 106.3, 3], [42.2, 104.7, 1], [66.4, 65.6, 3], [71.1, 65.5, 2], [72.9, 66.0, 1], [104.6, 43.7, 1], [108.9, 43.5, 1], [561.3, 794.6, 2], [714.6, 1013.4, 4]], "BEB_cross_section_Å²": {"12 eV": 0.0298, "15 eV": 0.197, "20 eV": 1.18, "30 eV": 3.56, "50 eV": 6.07, "70 eV": 7.09, "100 eV": 7.58, "200 eV": 6.94, "500 eV": 4.58, "1000 eV": 2.92}, "its_peak": {"eV": 111, "Å²": 7.6}, "BEB_rate_coefficient_for_Maxwellian_electrons_m³_per_s": {"kT = 2 eV": {"value": 3.7e-17, "with_the_methods'_highest_and_lowest_ionisation_energies": [3.7e-17, 4.5e-17]}, "kT = 3 eV": {"value": 4.7e-16, "with_the_methods'_highest_and_lowest_ionisation_energies": [4.7e-16, 5.1e-16]}, "kT = 5 eV": {"value": 4.6e-15, "with_the_methods'_highest_and_lowest_ionisation_energies": [4.6e-15, 4.8e-15]}, "kT = 10 eV": {"value": 3.4e-14, "with_the_methods'_highest_and_lowest_ionisation_energies": [3.4e-14, 3.4e-14]}}, "on_G₀W₀'s_levels": {"G₀W₀_levels_[binding_eV,kinetic_eV,electrons,make-up]": [[10.8, 69.2, 1, "68% Rh 4d"], [11.4, 80.2, 1, "80% Rh 4d"], [11.4, 90.3, 1, "39% Rh 4d, 37% O 2p"], [11.5, 70.5, 1, "62% Rh 4d"], [12.1, 96.3, 1, "52% Rh 4d, 46% F 2p"], [12.3, 70.3, 1, "69% O 2p, 26% F 2p"], [12.3, 80.8, 1, "78% Rh 4d"], [13.6, 79.4, 1, "48% F 2p, 47% O 2p"], [14.3, 80.4, 2, "90% F 2p"], [14.4, 67.3, 1, "53% O 2p, 31% Rh 4d"], [14.9, 75.8, 2, "64% F 2p"], [14.9, 85.8, 2, "92% F 2p"], [15.1, 79.8, 2, "74% F 2p"], [15.6, 71.8, 1, "61% F 2p, 29% Rh 4d"], [16.4, 75.0, 1, "53% F 2p, 47% Rh 4d"], [17.0, 72.0, 1, "54% Rh 4d, 37% F 2p"], [17.1, 74.6, 1, "55% F 2p"], [17.4, 71.2, 1, "44% F 2p, 26% O 2p"], [17.8, 64.9, 2, "44% O 2p, 24% Rh 4d"], [31.4, 75.6, 2, "76% O 2s"], [35.7, 108.1, 3, "95% F 2s"], [36.3, 105.9, 1, "89% F 2s"], [59.0, 65.7, 2, "100% Rh 4p", "DFT's"], [59.9, 65.7, 2, "99% Rh 4p", "DFT's"], [61.6, 65.6, 2, "98% Rh 4p", "DFT's"], [93.6, 44.1, 2, "99% Rh 4s", "DFT's"], [524.5, 793.9, 2, "100% O 1s", "DFT's"], [673.7, 1012.9, 4, "100% F 1s", "DFT's"]], "BEB_cross_section_Å²": {"12 eV": 0.0831, "15 eV": 0.675, "20 eV": 2.49, "30 eV": 5.39, "50 eV": 8.23, "70 eV": 9.3, "100 eV": 9.69, "200 eV": 8.61, "500 eV": 5.56, "1000 eV": 3.51}, "its_peak": {"eV": 101, "Å²": 9.69}, "BEB_rate_coefficient_for_Maxwellian_electrons_m³_per_s": {"kT = 2 eV": 1e-16, "kT = 3 eV": 1.1e-15, "kT = 5 eV": 8.7e-15, "kT = 10 eV": 5.3e-14}, "agreement": "Its first level, at 10.81 eV, is 2% below ωB97M-V's vertical ionisation energy without its spin–orbit shift. Its peak is 27% above that on Hartree–Fock's levels, and its rate at kT = 3 eV is 132% above theirs."}, "in_ωB97M-V": {"dipole_moment_D": 1.26, "mean_polarisability_Å³": 6.14}, "atoms_in_ωB97X-D3(BJ)_Å": "Rh 0.000 0.000 0.000; F 0.386 -0.321 -1.766; F -0.090 0.838 1.631; O -0.760 -1.620 0.443; H -0.058 -2.213 0.750", "run_times": ["ωB97X-D3(BJ) relaxations of a neutral species, with its vibrations, and its single points in four functionals and with spin–orbit coupling, and its ions at that structure, its Hartree–Fock orbitals and its dipole in small fields, in PySCF (5 atoms): 1,693 s on 4 vCPUs (AMD EPYC).", "ωB97X-D3(BJ) single points of a neutral and its cation, with the neutral's Hartree–Fock orbitals and G0W0 levels, in PySCF (5 atoms): 77 s on 4 vCPUs (AMD EPYC)."]}